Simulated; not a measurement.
{"formula": "Mg3Ag2Ga2", "space_group": "Immm", "property": "Bader charges", "method": {"name": "r²SCAN, with Bader's analysis of the density", "program": "our DFT code", "known_error": "In our tests on over 100 crystals, our DFT code's and VASP's mean charges of an element differed by 0.01 e in the median, and by about 0.3 e at most, in perchlorates, where our DFT code's match a calculation with all the electrons."}, "notes": ["Sites are numbered by element in the order of the structure's list, and are given only where an element's atoms differ by 0.05 e or more.", "A Bader charge is not an oxidation state: in a salt it's usually smaller, and in an alloy it also counts how the atoms share the space.", "Our own script averages the atoms' charges, and gives any maximum of the density on a bond between two like atoms of a non-metal or metalloid to those atoms.", "Electrons between the atoms, as in an electride, count as an atom's unless the density has a maximum there."], "structure": {"cell": {"a": 3.132, "b": 4.472, "c": 18.37}, "sites": [["Mg", "2a", 0, 0, 0], ["Mg", "4j", 0.5, 0, 0.2979], ["Ag", "4j", 0.5, 0, 0.1427], ["Ga", "4i", 0, 0, 0.4315]], "relaxed_in": "r²SCAN", "starting_structure": "a calculated one from the Alexandria database"}, "values": {"mean_charges_e": {"Mg": 1.53, "Ag": -1.55, "Ga": -0.74}, "charges_of_unlike_sites_e": {"Mg1": 1.59, "Mg2": 1.5}, "mean_basin_volumes_Å3": {"Mg": 6.9, "Ag": 30.8, "Ga": 23.2}}, "ground_state": {"method": "r²SCAN", "program": "our DFT code", "energy_above_hull_meV_per_atom": 42, "magnetic_order": "none"}, "run_times": {"this_property": ["Our DFT code, r²SCAN single point with Bader charges (7 atoms, 720 k-points): 29 s on 4 vCPUs (Intel Xeon)."]}}